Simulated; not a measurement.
{"formula": "AgMgF6", "space_group": "P-1", "property": "relaxed structure and formation energy", "method": {"name": "r²SCAN", "program": "dft", "known_error": "On oxides and halides in our tests, it missed measured formation enthalpies by 0.07 eV per atom and volumes by 1% on average. Its competing phases and elements may have used any of our builds. Put on one zero, their energies agreed within 0.13 meV per atom in nine of ten, but about one magnetic run in fifty ended in another state."}, "notes": ["The hull is built from a list of measured and predicted phases of these elements, in the same method. Most of those were relaxed by a learned potential and then loosely by DFT, which in a few left the potential's cell as it was.", "In our tests the cohesive energies of 22 transition metals missed by 0.4 eV per atom on average, and a compound carries its elements' errors in proportion.", "A label such as F1 counts that element's sites, in the structure's order.", "The formation energy is relative to fcc Ag, hcp Mg and F₂ molecules.", "Our list of phases has no other structure of this formula, so none was compared.", "Its gap is called direct or indirect in the zone of the magnetic cell, which is twice as large as the crystal's primitive cell and folds its bands.", "r²SCAN can choose the wrong magnetic order, or give one to a crystal that really has none."], "caution": "Some of these results are doubtful; see the notes after them.", "structure": {"cell": {"a": 4.933, "b": 4.966, "c": 5.364, "alpha": 64.53, "beta": 62.91, "gamma": 61.71}, "sites": [["Ag", "1a", 0, 0, 0], ["Mg", "1h", 0.5, 0.5, 0.5], ["F", "2i", 0.0934, 0.7613, 0.7493], ["F", "2i", 0.2545, 0.5936, 0.2582], ["F", "2i", 0.3886, 0.1028, 0.7552]], "relaxed_in": "r²SCAN", "before_relaxation": {"source": "a calculated one from the Alexandria database", "space_group": "P-1", "cell": {"a": 5.076, "b": 5.101, "c": 5.447, "alpha": 64.54, "beta": 62.72, "gamma": 62.09}, "sites": [["Ag", "1a", 0, 0, 0], ["Mg", "1h", 0.5, 0.5, 0.5], ["F", "2i", 0.1007, 0.7605, 0.7456], ["F", "2i", 0.2541, 0.5984, 0.2615], ["F", "2i", 0.3846, 0.1094, 0.7545]]}}, "values": {"formation_energy_eV_per_atom": -1.995, "energy_above_hull_meV_per_atom": 32, "cohesive_energy_eV_per_atom": 3.23, "band_gap_eV": 0.64, "gap_is_direct": false, "least_direct_gap_eV": 0.66, "density_g_per_cm3": 4.12, "volume_Å3_per_atom": 12.39, "magnetic_order": "antiferromagnetic", "kind_of_order_is_decided_in_this_method": false, "net_moment_μB_per_formula_unit": 0.0, "dimensions_of_bonding": 3, "is_polar": false, "nearest_neighbours_Å": {"Ag–F": 1.93, "Mg–F": 1.93}, "neighbours": {"Ag": "6 F (4 at 1.93 and 2 at 2.08 Å) [AgF₆ octahedron]", "Mg": "6 F (2 at 1.93 and 4 at 2.02 Å) [MgF₆ octahedron]", "F1": "1 Ag at 1.93 Å and 1 Mg at 2.02 Å", "F2": "1 Mg at 1.93 Å and 1 Ag at 2.08 Å", "F3": "1 Ag at 1.93 Å and 1 Mg at 2.02 Å"}, "shortest_distances_of_other_pairs_Å": {"Ag–Mg": 3.65}, "lowest_mixture_of_other_formulas": [{"formula": "Ag2MgF8", "space_group": "P2_1/c", "share_of_atoms": 0.688, "formation_energy_eV_per_atom": -1.894, "structure_is_by_analogy": true}, {"formula": "MgF2", "space_group": "P4_2/mnm", "share_of_atoms": 0.188, "formation_energy_eV_per_atom": -3.835, "structure_is_from": "the Materials Project"}, {"formula": "F2", "space_group": "C2/c", "share_of_atoms": 0.125, "formation_energy_eV_per_atom": -0.048, "structure_is_from": "the Materials Project"}], "energy_above_that_mixture_meV_per_atom": 32}, "notes_on_the_results": {"notes": ["DFT reaches this structure both by itself and after a learned potential has taken the relaxation's first steps. No distortion of lower symmetry was looked for, except any that an order of spins or orbitals brings, so the crystal may be unstable against one.", "The lowest orders that were compared lie within 1 meV per magnetic atom of each other, so in this method the crystal would order only below about 10 K, if at all, unless other pairs of spins couple more strongly.", "Through its 6 F, Ag shares corners with 6 Mg. Through its 6 F, Mg shares corners with 6 Ag.", "The magnetic order is undecided, since the lowest states are too close to rank with confidence.", "The gap depends on the order: in r²SCAN and on the same k-points, another state, with a net moment of 1.0 μB per formula unit, has a gap that is 0.05 eV narrower.", "Without a U, the gap in r²SCAN of a compound with moments on an open d shell can be several times too narrow."]}, "run_times": {"relaxation_and_ground_state": ["The learned potential PET-MAD, first guess at the structure, which DFT may not use (8 atoms): 16 s on 4 vCPUs (AMD EPYC).", "r²SCAN single point, 3 runs (8 atoms): from 8 s (210 k-points, light settings) to 10 s (100 k-points, spin-polarised) on 4 vCPUs (AMD EPYC), summing to 27 s.", "r²SCAN single point, 18 runs (spin-polarised): from 6 s (8 atoms, 210 k-points, light settings) to 23 s (16 atoms, 224 k-points) on 16 vCPUs (AMD EPYC), summing to 2.8 min.", "r²SCAN relaxation, 2 runs (8 atoms, spin-polarised): 10 s (100 k-points, 8 steps) and 20 s (210 k-points, 9 steps) on 16 vCPUs (AMD EPYC).", "r²SCAN single point with band energies, 2 runs (16 atoms, 224 k-points, spin-polarised): 27 s (bands at 62 k-points) and 34 s (bands at 336 k-points) on 16 vCPUs (AMD EPYC).", "Together these used 72 vCPU-minutes."]}}